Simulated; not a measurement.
{"layers_of": "O", "formula": "O", "series": "Only the coverage changes.", "face": "W(110)", "about": "Part of a network of reactions for the thermal atomic layer deposition of W on itself. The slab was cut from the crystal at rev-vdW-DF2's lattice (a = 3.172 Å), and is 6.7 Å thick, with its lowest 50% of atoms held. In rev-vdW-DF2's tests of this slab with Cl, CO and an adatom, a finer k-mesh than the energies' moved an energy of adsorption by up to 0.04 eV (2.1%), a wider cell (where the site was the same) by 0.010 eV (0.5%), and more held layers by 0.02 eV (0.8%), where the percentages are of those energies' mean size.", "method": "Plane-wave PAW DFT in our DFT code. rev-vdW-DF2 made the structures and vibrations, from starts that learned potentials proposed, and r²SCAN+rVV10, optB88-vdW and RPBE are single points on those structures. optB88-vdW is close kin to rev-vdW-DF2, so their agreement shows little. RPBE has no dispersion, so it binds large fragments too weakly, to the slab and to each other. A star marks what is adsorbed. Energies are electronic, with no zero-point energy unless they say so. PET-MAD ran with D3 dispersion. The slab is W64, with its lowest 32 atoms held, in a cell of 1.14 nm² by 22.5 Å, with a dipole correction. Its k-mesh is 3×3 for structures and 3×3 for energies, which are extrapolated from a Gaussian smearing of 0.2 eV. Each energy had a search for lower electronic states. rev-vdW-DF2's also tested for a magnet, and the other methods have spin only where it found one. Each layer is the lowest that was found with every copy whole and touching the slab, and with no atom of the slab over about 1.8 Å from its site. It has to repeat with the cell, so an order that doesn't fit is missed. Copies may not come within bonding distance, of about 1.25 single bonds, except by metal, Si or B atoms, or as bare P. Nothing here tests a layer against breaking up, or against a compound of the film.", "known_errors": ["Against 9 binding energies of H, O and small molecules on Ru, Rh and Ir, derived from measurements, the mean absolute error was 0.33 eV (29% of the mean size) in rev-vdW-DF2, 0.49 (43%) in r²SCAN+rVV10, 0.33 (29%) in optB88-vdW and 0.29 (25%) in RPBE. In rev-vdW-DF2, all of them were too strong. RPBE's error is mostly that of NH₃ and two alkanes, which it binds too weakly or not at all. In rev-vdW-DF2, 7 differences between them of over 0.2 eV (0.61 on average) were 25% off, and 100% had the right sign. So rev-vdW-DF2 missed our pass mark (0.2 eV and 25%, with differences under 50% off and 85% right in sign). Trends between faces are barely tested. No measured case had a halogen, a precursor or a large ligand, or was on Mo or a compound.", "Against the 7 densest layers seen in vacuum on Ru and Rh, the mean absolute error was 0.10 of a layer (17% of the mean size) in rev-vdW-DF2, 0.14 (23%) in r²SCAN+rVV10, 0.10 (17%) in optB88-vdW and 0.08 (14%) in RPBE. Ours end where one more molecule binds by under 30 kT, partly at assumed temperatures, and Cl's and Br's were 56% and 31% too dense in rev-vdW-DF2, though slow sticking may limit the measured ones. Against 2 measured falls of binding with coverage on Ru, the mean absolute error was 0.18 eV (41% of the mean size) in rev-vdW-DF2, 0.15 (34%) in r²SCAN+rVV10, 0.18 (40%) in optB88-vdW and 0.07 (16%) in RPBE. So rev-vdW-DF2 met our pass mark (20% in the layers, and 0.2 eV and 50% in the falls). No measured case was of a large ligand, or on Mo or a compound.", "For 42 random fragments and faces, a search twice as long from another seed differed by 0.010 eV a copy on average over 216 counts (4% of their mean change with coverage), and 0.24 at worst, where no atom of the slab had moved by over 0.8 Å. Where one had, it was 0.037 eV a copy on average over 69 counts (11% of their mean change with coverage), and 0.23 at worst.", "In 54 random cases with no spin in the narrower cells, VASP's r²SCAN+rVV10 gave the changes in a copy's mean energy with coverage within 0.011 eV of this program's on average (2.4% of their mean size), and 0.05 eV at worst."], "search": "At each count the learned potential PET-MAD began 64 to 96 relaxations, of ordered and random arrangements and of changes to the lowest. Another learned potential also ranked the lowest, with short anneals. DFT relaxed up to 4 of each count, and a lower one may exist.", "reaction": "½ O2(g) → O*", "how_to_read": "A further copy's energy is the mean for those added since the row before. Structures have z from the clean slab's highest atom. Only the last listed copy vibrates, with everything else still, and it needn't be a typical one.", "clean_face_in_rev-vdW-DF2": {"sides_Å": [[10.99, 0.0], [-3.66, 10.36]], "repeats_of_its_smallest_cell": 16, "work_function_eV": 5.02, "highest_atoms_Å": "W 0.00 0.00 -2.17; W -0.92 2.59 -2.17; W -1.83 5.18 -2.17; W -2.75 7.77 -2.17; W 2.75 0.00 -2.17; W 1.83 2.59 -2.17; W 0.92 5.18 -2.17; W 0.00 7.77 -2.17; W 5.49 0.00 -2.17; W 4.58 2.59 -2.17; W 3.66 5.18 -2.17; W 2.75 7.77 -2.17; W 8.24 0.00 -2.17; W 7.32 2.59 -2.17; W 6.41 5.18 -2.17; W 5.49 7.77 -2.17; W 0.92 1.30 0.00; W 0.00 3.88 0.00; W -0.92 6.47 0.00; W -1.83 9.06 0.00; W 3.66 1.30 0.00; W 2.75 3.88 0.00; W 1.83 6.47 0.00; W 0.92 9.06 0.00; W 6.41 1.29 0.00; W 5.49 3.89 0.00; W 4.58 6.47 0.00; W 3.66 9.06 0.00; W 9.16 1.29 0.00; W 8.24 3.88 0.00; W 7.32 6.47 0.00; W 6.41 9.06 0.00"}, "layers": [{"copies": 1, "per_nm²": 0.9, "each_further_copy_eV": {"rev-vdW-DF2": -4.29, "r²SCAN+rVV10": -4.49, "optB88-vdW": -4.31, "RPBE": -3.8, "range": "0.69 eV, 16% of their mean size (0.20 eV without RPBE)", "signs": "agree"}, "in_rev-vdW-DF2": {"copies_by_their_bonds": {"O to 3 W": 1}, "bonds_to_the_slab_Å": {"O–W": "2.05 to 2.07"}, "mean_bader_charge_e": -1.12, "work_function_eV": 5.04, "largest_move_of_a_slab_atom_Å": 0.1, "the_last_copy's_wavenumbers_cm-1": "324 349 505", "structure_Å": "O 5.87 5.56 1.22"}}, {"copies": 3, "per_nm²": 2.6, "each_further_copy_eV": {"rev-vdW-DF2": -4.36, "r²SCAN+rVV10": -4.54, "optB88-vdW": -4.4, "RPBE": -3.85, "range": "0.69 eV, 16% of their mean size (0.18 eV without RPBE)", "signs": "agree"}, "mean_of_all_copies_eV": {"rev-vdW-DF2": -4.34, "r²SCAN+rVV10": -4.52, "optB88-vdW": -4.37, "RPBE": -3.84}, "in_rev-vdW-DF2": {"copies_by_their_bonds": {"O to 3 W": 3}, "bonds_to_the_slab_Å": {"O–W": "2.05 to 2.10"}, "to_the_nearest_other_copy_Å": "5.49", "mean_bader_charge_e": -1.13, "work_function_eV": 5.02, "largest_move_of_a_slab_atom_Å": 0.13, "the_last_copy's_wavenumbers_cm-1": "295 361 500", "structure_Å": "O 6.83 2.94 1.22; O 5.01 8.11 1.23; O -0.50 8.12 1.22"}}, {"copies": 6, "per_nm²": 5.3, "each_further_copy_eV": {"rev-vdW-DF2": -4.35, "r²SCAN+rVV10": -4.55, "optB88-vdW": -4.38, "RPBE": -3.83, "range": "0.72 eV, 17% of their mean size (0.20 eV without RPBE)", "signs": "agree"}, "mean_of_all_copies_eV": {"rev-vdW-DF2": -4.35, "r²SCAN+rVV10": -4.53, "optB88-vdW": -4.37, "RPBE": -3.83}, "in_rev-vdW-DF2": {"copies_by_their_bonds": {"O to 3 W": 6}, "bonds_to_the_slab_Å": {"O–W": "2.04 to 2.11"}, "to_the_nearest_other_copy_Å": "2.73 to 5.21", "mean_bader_charge_e": -1.1, "work_function_eV": 5.16, "largest_move_of_a_slab_atom_Å": 0.17, "the_last_copy's_wavenumbers_cm-1": "375 400 526", "structure_Å": "O 4.03 2.87 1.23; O 9.53 2.87 1.23; O -0.41 8.08 1.21; O 5.08 8.08 1.21; O 6.79 2.87 1.22; O 1.30 2.87 1.22"}}, {"copies": 9, "per_nm²": 7.9, "each_further_copy_eV": {"rev-vdW-DF2": -4.18, "r²SCAN+rVV10": -4.38, "optB88-vdW": -4.2, "RPBE": -3.66, "range": "0.72 eV, 18% of their mean size (0.20 eV without RPBE)", "signs": "agree"}, "mean_of_all_copies_eV": {"rev-vdW-DF2": -4.29, "r²SCAN+rVV10": -4.48, "optB88-vdW": -4.32, "RPBE": -3.77}, "in_rev-vdW-DF2": {"copies_by_their_bonds": {"O to 3 W": 9}, "bonds_to_the_slab_Å": {"O–W": "2.01 to 2.11"}, "to_the_nearest_other_copy_Å": "2.72 to 2.75", "mean_bader_charge_e": -1.08, "work_function_eV": 5.46, "largest_move_of_a_slab_atom_Å": 0.21, "the_last_copy's_wavenumbers_cm-1": "365 402 531", "structure_Å": "O 3.20 5.56 1.28; O 4.14 2.88 1.23; O 7.74 8.02 1.22; O 9.59 2.85 1.23; O 2.22 8.09 1.23; O -0.52 8.07 1.23; O 4.99 8.08 1.24; O 6.87 2.83 1.23; O 1.33 2.88 1.24"}}, {"copies": 12, "per_nm²": 10.5, "each_further_copy_eV": {"rev-vdW-DF2": -4.03, "r²SCAN+rVV10": -4.23, "optB88-vdW": -4.05, "RPBE": -3.52, "range": "0.71 eV, 18% of their mean size (0.20 eV without RPBE)", "signs": "agree"}, "mean_of_all_copies_eV": {"rev-vdW-DF2": -4.23, "r²SCAN+rVV10": -4.42, "optB88-vdW": -4.25, "RPBE": -3.71}, "in_rev-vdW-DF2": {"copies_by_their_bonds": {"O to 3 W": 12}, "bonds_to_the_slab_Å": {"O–W": "2.02 to 2.10"}, "to_the_nearest_other_copy_Å": "2.71", "mean_bader_charge_e": -1.06, "work_function_eV": 5.88, "largest_move_of_a_slab_atom_Å": 0.22, "the_last_copy's_wavenumbers_cm-1": "409 437 565", "structure_Å": "O 10.55 0.35 1.27; O 6.85 2.89 1.27; O 1.36 2.89 1.27; O 8.72 5.53 1.27; O 7.81 8.08 1.23; O 3.22 5.53 1.27; O 5.02 8.07 1.27; O 4.14 2.90 1.23; O 5.06 0.35 1.27; O -0.47 8.07 1.27; O 2.31 8.08 1.23; O -1.35 2.90 1.23"}}, {"copies": 16, "per_nm²": 14.1, "each_further_copy_eV": {"rev-vdW-DF2": -3.63, "r²SCAN+rVV10": -3.8, "optB88-vdW": -3.63, "RPBE": -3.1, "range": "0.70 eV, 20% of their mean size (0.17 eV without RPBE)", "signs": "agree"}, "mean_of_all_copies_eV": {"rev-vdW-DF2": -4.08, "r²SCAN+rVV10": -4.26, "optB88-vdW": -4.09, "RPBE": -3.56}, "in_rev-vdW-DF2": {"copies_by_their_bonds": {"O to 3 W": 16}, "bonds_to_the_slab_Å": {"O–W": "2.01 to 2.08"}, "to_the_nearest_other_copy_Å": "2.75", "mean_bader_charge_e": -1.02, "work_function_eV": 6.6, "largest_move_of_a_slab_atom_Å": 0.14, "the_last_copy's_wavenumbers_cm-1": "402 431 579", "structure_Å": "O 7.82 8.07 1.28; O 7.82 0.30 1.28; O 6.90 2.89 1.28; O 10.57 0.30 1.28; O 4.16 2.89 1.28; O 1.41 2.89 1.28; O 2.33 0.30 1.28; O 3.24 5.48 1.28; O 9.65 2.89 1.28; O -0.42 8.07 1.28; O 5.07 8.07 1.28; O 5.07 0.30 1.28; O 8.73 5.48 1.28; O 0.49 5.48 1.28; O 2.33 8.07 1.28; O 5.99 5.48 1.28"}}, {"copies": 18, "per_nm²": 15.8, "mean_of_all_copies_eV": {"rev-vdW-DF2": -3.72, "r²SCAN+rVV10": -3.89, "optB88-vdW": -3.75, "RPBE": -3.18}, "in_rev-vdW-DF2": {"copies_by_their_bonds": {"O to 3 W": 15, "O to 2 W": 2, "O to 6 W": 1}, "bonds_to_the_slab_Å": {"O–W": "1.83 to 2.41"}, "to_the_nearest_other_copy_Å": "2.34 to 2.75", "copies_under_a_slab_atom": 1, "mean_bader_charge_e": -1.02, "work_function_eV": 6.52, "largest_move_of_a_slab_atom_Å": 1.36, "the_last_copy_is_bonded": "O to 3 W", "the_last_copy's_wavenumbers_cm-1": "381 522 614", "structure_Å": "O 5.67 1.31 2.01; O 9.70 2.90 1.23; O 5.98 5.57 1.30; O 4.19 3.14 1.41; O 7.89 0.32 1.25; O 8.73 5.48 1.25; O 10.52 0.33 1.25; O 3.20 5.52 1.26; O 2.96 1.81 -0.57; O 0.66 9.76 2.01; O 7.74 8.05 1.29; O 0.49 5.43 1.23; O 5.01 8.11 1.26; O 1.51 2.82 1.18; O -0.57 7.88 1.26; O 2.10 0.19 1.41; O 2.33 8.00 1.25; O 7.04 3.09 1.26"}}, {"copies": 20, "per_nm²": 17.6, "mean_of_all_copies_eV": {"rev-vdW-DF2": -3.47, "r²SCAN+rVV10": -3.61, "optB88-vdW": -3.51, "RPBE": -2.91}, "in_rev-vdW-DF2": {"copies_by_their_bonds": {"O to 3 W": 12, "O to 2 W": 4, "O to 5 W": 4}, "bonds_to_the_slab_Å": {"O–W": "1.93 to 2.18"}, "to_the_nearest_other_copy_Å": "2.46 to 2.74", "mean_bader_charge_e": -1.03, "work_function_eV": 6.85, "largest_move_of_a_slab_atom_Å": 1.17, "the_last_copy_is_bonded": "O to 3 W", "the_last_copy's_wavenumbers_cm-1": "481 542 596", "structure_Å": "O 9.52 3.12 1.24; O 0.39 5.46 1.30; O 2.22 0.28 1.30; O 10.44 0.53 1.24; O 5.44 4.54 2.19; O 1.09 10.27 1.58; O 8.61 5.71 1.24; O 2.00 7.68 1.58; O 7.69 8.30 1.24; O 6.35 1.95 2.19; O 7.26 2.32 -0.07; O 4.51 10.09 -0.07; O 4.52 7.13 2.19; O -0.53 8.05 1.30; O 6.34 4.91 -0.07; O 3.61 9.72 2.19; O 5.43 7.50 -0.07; O 1.30 2.87 1.30; O 3.84 2.50 1.58; O 2.92 5.09 1.58"}}, {"copies": 22, "per_nm²": 19.3, "mean_of_all_copies_eV": {"rev-vdW-DF2": -3.33, "r²SCAN+rVV10": -3.47, "optB88-vdW": -3.37, "RPBE": -2.77}, "in_rev-vdW-DF2": {"copies_by_their_bonds": {"O to 3 W": 12, "O to 2 W": 6, "O to 5 W": 4}, "bonds_to_the_slab_Å": {"O–W": "1.82 to 2.41"}, "to_the_nearest_other_copy_Å": "2.41 to 2.54", "mean_bader_charge_e": -1.02, "work_function_eV": 6.69, "largest_move_of_a_slab_atom_Å": 1.61, "the_last_copy_is_bonded": "O to 3 W", "the_last_copy's_wavenumbers_cm-1": "527 596 617", "structure_Å": "O 3.37 9.49 2.40; O 2.86 5.08 1.60; O 5.35 7.57 -0.06; O 5.20 4.31 2.40; O 4.48 10.04 -0.02; O 6.31 4.86 -0.02; O 7.82 8.45 1.24; O 0.39 5.49 1.23; O 1.02 10.26 1.60; O 8.29 1.31 1.93; O 10.58 0.54 1.24; O 3.73 2.48 1.52; O -0.53 8.07 1.23; O 8.75 5.72 1.24; O 1.30 2.90 1.23; O 5.97 2.03 2.41; O 7.18 2.39 -0.06; O 2.22 0.31 1.23; O 9.65 3.27 1.24; O 4.14 7.21 2.41; O 6.46 6.49 1.93; O 1.90 7.66 1.52"}}], "denser_layers": "With 23 copies DFT's relaxations left no such layer: one of the slab's atoms left its site (3 starts). So the last row is where the search ended, and a real layer may saturate before or after it.", "unevenness": "In rev-vdW-DF2 these counts lie above patches of a thinner and a denser layer: 18 (0.93 eV a cell), 20 (1.14 eV a cell). Either the copies gather into islands, or the denser layer rebuilds the face, or the cell or the search missed a lower arrangement.", "lower_structures": ["In rev-vdW-DF2, with 22 in the cell, a start in which one of the slab's atoms left its site ended 1.17 eV a cell lower, so that layer is at best metastable."], "whether_the_methods_agree_on_further_copies": {"margin_eV": 0.05, "on_each_member's_sign": {"agree": 6, "disagree": 0}, "on_each_pair's_order": {"agree": 12, "disagree": 0, "too_close_to_tell": 3}}, "doubts": ["Some of these results are doubtful; see the notes after them."], "notes_on_the_results": {"doubts": ["With 18, 20, 22 in the cell, atoms of the slab move by up to 1.6 Å, which the listed structures don't show. So those energies include a lifting of atoms or a rebuilding of the face, which wasn't searched for itself. They can lie several eV a cell above the lowest, so no further copy's energy is listed between such a row and the next."]}, "run_times": ["a search for a fragment's layers with the learned potential PET-MAD (89 atoms): 2,127 s on 16 vCPUs (AMD EPYC).", "anneals by molecular dynamics, and relaxations with a learned potential, and not DFT, 10 runs (65 to 87 atoms): 77 to 132 s each on one shared H100.", "relaxations with a learned potential, and not DFT, 10 runs (65 to 87 atoms): 1 to 3 s each on one shared H100.", "rev-vdW-DF2 relaxation of a slab in our DFT code, 35 runs (64 to 87 atoms): 65 to 1,017 s each on 16 vCPUs (AMD EPYC, Intel Xeon).", "rev-vdW-DF2 single point on a slab in our DFT code, with a search for lower electronic states, 11 runs (64 to 86 atoms): 35 to 1,261 s each on 16 vCPUs (AMD EPYC, Intel Xeon).", "r²SCAN+rVV10 single point on a slab in our DFT code, with a search for lower electronic states, 10 runs (64 to 86 atoms): 127 to 538 s each on 16 vCPUs (AMD EPYC, Intel Xeon).", "optB88-vdW single point on a slab in our DFT code, with a search for lower electronic states, 10 runs (64 to 86 atoms): 44 to 179 s each on 16 vCPUs (AMD EPYC, Intel Xeon).", "RPBE single point on a slab in our DFT code, with a search for lower electronic states, 10 runs (64 to 86 atoms): 33 to 104 s each on 16 vCPUs (AMD EPYC, Intel Xeon).", "rev-vdW-DF2 force constants of an adsorbate by finite differences in our DFT code, 9 runs (65 to 86 atoms): 138 to 338 s each on 16 vCPUs (AMD EPYC, Intel Xeon)."]}